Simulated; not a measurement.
{"formula": "LaOF", "space_group": "P4/nmm", "property": "electric field gradients and quadrupole couplings", "method": {"name": "r²SCAN", "program": "dft", "known_error": "In our tests on 74 crystals, 83 quadrupole couplings of various elements lay typically 10% from the measured ones, and within 25% four times in five, though small ones can be far off."}, "notes": ["The gradients are for atoms at rest. Vzz is the tensor's principal value of largest size. A coupling is the size of eQVzz/h, for the isotope's tabulated quadrupole moment Q (Stone, IAEA, INDC(NDS)-0833, 2021).", "The remaining notes are on the crystal's structure and ground state.", "The gap in r²SCAN is typically 20 to 30% too narrow, by our tests."], "structure": {"origin_choice": 2, "cell": {"a": 4.077, "c": 5.826}, "sites": [["La", "2c", 0.25, 0.25, 0.2156], ["O", "2a", 0.75, 0.25, 0], ["F", "2b", 0.75, 0.25, 0.5]], "relaxed_in": "r²SCAN", "starting_structure": "a guess, made by putting other elements into another crystal's structure, and relaxing or resizing it with learned potentials"}, "values": {"sites": {"La": {"Vzz_1e21_V_per_m2": 3.5, "asymmetry": 0.0, "Vzz_axis": "along c", "isotope": "139La", "quadrupole_coupling_size_MHz": 17.5, "highest_NQR_line_MHz": 3.74}, "O": {"Vzz_1e21_V_per_m2": 0.148, "asymmetry": 0.0, "isotope": "17O", "quadrupole_coupling_size_MHz": 0.091, "highest_NQR_line_MHz": 0.027}, "F": {"Vzz_1e21_V_per_m2": -0.03, "asymmetry": 0.0}}}, "ground_state": {"method": "r²SCAN", "program": "dft", "energy_above_hull_meV_per_atom": 0, "magnetic_order": "none"}, "notes_on_the_results": {"notes": ["The remaining notes are on the crystal's structure and ground state.", "The crystal's relaxation began in space group P2_1/c with 12 atoms in the primitive cell, and ended within 0.03 Å of the higher symmetry of space group P4/nmm."]}, "run_times": {"this_property": ["r²SCAN single point with electric field gradients (6 atoms, 392 k-points): 4 s on 4 vCPUs (AMD EPYC)."]}}